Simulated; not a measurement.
{"formula": "MnGeAs2", "space_group": "I-42d", "property": "relaxed structure and ground state", "method": {"name": "LDA", "program": "dft", "in_general": "The crystal is relaxed with density functional theory in a plane-wave PAW code, using LDA, the local density approximation, with spin. DFT starts from a learned potential's guess (PET-MAD or PET-OMat) where that lies near the starting structure, and from the starting structure too where the guess goes far. A few collinear magnetic orders are tried wherever a moment survives, and the relaxation keeps the starting symmetry unless such an order lowers it. All this is at 0 K, for perfectly ordered crystals, without zero-point energy, spin–orbit coupling, a Hubbard U or long-range dispersion forces.", "caveats": ["Its PAW files were made for PBE, and in tests two programs' LDA formation energies typically differed by 0.01 eV per atom, and by 0.02 in oxides."]}, "caution": "Some of these results are doubtful; see the notes after them.", "values": {"volume_Å3_per_atom": 21.45, "density_g_per_cm3": 5.37, "formation_energy_eV_per_atom": 0.203, "band_gap_eV": 0.0, "magnetic_order": "antiferromagnetic", "net_spin_moment_μB_per_formula_unit": 0.0, "largest_atomic_spin_moment_μB": 3.24}, "structure": {"cell": {"a": 5.643, "c": 10.778}, "sites": [["Mn", "4a", 0, 0, 0], ["Ge", "4b", 0, 0, 0.5], ["As", "8d", 0.2435, 0.25, 0.125]], "relaxed_in": "LDA", "starting_structure": "a calculated one from the Alexandria database", "before_relaxation": {"space_group": "I-42d", "cell": {"a": 5.791, "c": 11.388}, "sites": [["Mn", "4a", 0, 0, 0], ["Ge", "4b", 0, 0, 0.5], ["As", "8d", 0.2445, 0.25, 0.125]]}}, "notes_on_the_results": {"notes": ["Relaxed MnGeAs₂: space group I-42d, 8 atoms in the primitive cell, 21.45 Å³ per atom, 5.37 g/cm³", "Neighbours: Mn has 4 As at 2.39 Å [MnAs₄ tetrahedron]. Ge has 4 As at 2.43 Å [GeAs₄ tetrahedron]. As has 2 Mn at 2.39 Å and 2 Ge at 2.43 Å. The shortest Mn–Mn distance is 3.90 Å, Mn–Ge 3.90 Å and Ge–Ge 3.90 Å.", "Formation energy: 0.203 eV per atom, from α-Mn (space group I-43m), Ge (space group Fd-3m) and grey As (space group R-3m).", "Magnetism: antiferromagnetic, with no net moment. Spins are opposed in all of the Mn–Mn pairs at 3.90 Å and in none at 5.64 Å. The spins form alternating (001) layers, 2.7 Å apart. The moments within atomic spheres, whose radii are about 0.4 of each atom's shortest bond and so grow with it, are Mn ±3.24 μB.", "This is the lowest state found from seven collinear starts. On the structure relaxed from parallel spins, rougher runs with fewer k-points give the states these energies in meV per Mn, by the share of Mn–Mn pairs that are opposed: 3/4 at 3.92 Å and half at 5.57 Å, −23; this order (all at 3.92 Å and none at 5.57 Å), −20; parallel, 0; half at 3.92 Å and all at 5.57 Å, +11.6. With each relaxed and with the full k-points, this state lies 78 meV per Mn below parallel spins. The order that is lowest in the list has no final run to set against this one, so the pattern of the opposed spins is in doubt. The list leaves out further states, from +36 up.", "By our own fit to the orders' energies, the couplings compete. So a non-collinear order, which this search leaves out, is likely to be lower.", "This order ends lower than in the list, after a relaxation that strains the crystal by up to 2.4% and shifts atoms by up to 0.09 Å.", "Band gap (LDA): none, or under 0.05 eV, as the valence and conduction bands touch or nearly do. The density of states at the Fermi level, averaged over about 0.1 eV, is 0.03 per eV per atom."], "on_the_method": {"caveats": ["The order that is lowest in the list has no final run to set against this one, so the pattern of the opposed spins is in doubt."]}}, "run_times": {"this_calculation": ["The learned potential PET-OMat, first guess at the structure, which DFT may not use (8 atoms): 14 s on 4 vCPUs (AMD EPYC).", "LDA single point, 8 runs: from 5 s (8 atoms, 200 k-points, light settings) to 20 s (8 atoms, 600 k-points, spin-polarised) on 4 vCPUs (AMD EPYC), summing to 88 s.", "LDA single point, 3 runs (16 atoms, 128 k-points, spin-polarised, light settings): 14 to 20 s each on 16 vCPUs, summing to 51 s.", "LDA relaxation (8 atoms, 200 k-points, spin-polarised, 6 steps): 35 s on 4 vCPUs (AMD EPYC).", "LDA relaxation (8 atoms, 245 k-points, spin-polarised, 6 steps): 18 s on 16 vCPUs (Intel Xeon).", "LDA single point with band energies, 2 runs (8 atoms, 245 k-points, spin-polarised): 21 s (bands at 128 k-points) and 58 s (bands at 643 k-points) on 16 vCPUs.", "LDA single point with band energies (8 atoms, 245 k-points, bands at 17 k-points, spin-polarised): 16 s on 4 vCPUs (AMD EPYC).", "Together these used 50 vCPU-minutes."]}}